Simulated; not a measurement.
{"formula": "YMn3Al4O12", "space_group": "Im-3", "property": "surface energy and band edges", "of": {"face": "(1 1 0)", "terminations": ["2 O, with O at 0.30 Å beneath it as cut", "2 O, with O at 0.92 Å beneath it as cut"]}, "method": {"name": "r²SCAN+U (U = 1.7 eV on Mn) on a slab", "program": "dft", "known_error": "Magnets with a gap are untested, and on ten faces of other crystals ionisation energies were on average 0.8 eV too low in r²SCAN and 0.4 eV off in HSE06, and up to 1.7 and 1.1 too low. No slab in those tests had a U."}, "notes": ["The slab was started in the crystal's magnetic order, and no other was tried at the face.", "The band edges are the crystal's own, and leave out the face's states in the gap, which either side may hold.", "The moments are sizes, for each element's outermost atoms, however deep those lie. Each is within a sphere whose radius is about 0.4 of its atom's shortest bond, so a change in that bond at the face changes the value by that alone.", "The cut breaks 11.0 Al–O (1.90 Å), 8.2 Y–O (2.53 Å) and 2.7 Mn–O (1.92 Å) bonds per nm², besides 8.2 Mn–O (2.69 Å) contacts, for the two new faces together.", "The slab's two sides differ, so its energy and stress are their means, and any pair of numbers is in the order of the terminations.", "In the slab's middle, the orbitals that have a U started from the crystal's own filling. Near its faces they went on from a thinner slab's, which had started from that too. The free atoms were slightly shaken. The outer ions' other fillings weren't searched, and one may lie lower.", "The slab is bare and stoichiometric. A learned potential (PET-OMat) chose its cut and starting positions, from which r²SCAN+U relaxed it, with its middle held. A reconstruction may have been missed.", "The remaining notes are on the crystal's structure and ground state.", "In our tests on oxides, the gap in r²SCAN with a U missed measured ones by 0.5 eV on average, and was about as often too wide as too narrow.", "r²SCAN+U can choose the wrong magnetic order, or give one to a crystal that really has none."], "structure": {"cell": {"a": 7.174}, "sites": [["Y", "2a", 0, 0, 0], ["Mn", "6b", 0, 0.5, 0.5], ["Al", "8c", 0.25, 0.25, 0.25], ["O", "24g", 0, 0.181, 0.3021]], "relaxed_in": "r²SCAN+U (U = 1.7 eV on Mn)", "starting_structure": "a calculated one from the Open Quantum Materials Database", "slab": {"atoms": 160, "thickness_A": 20.3, "surface_cell": {"a": 7.17, "b": 10.15, "gamma": 90.0}}}, "values": {"mean_surface_energy_J_per_m2": 1.66, "ionisation_energy_eV": [7.5, 7.2], "electron_affinity_eV": [4.52, 4.22], "filled_surface_states_above_valence_top_eV": 0.69, "empty_surface_states_below_conduction_bottom_eV": 1.06, "mean_tensile_surface_stress_averaged_over_directions_N_per_m": 3.2, "outer_atoms_move_out_from_slab_middle_A": [{"O": -0.07}, {"O": -0.22}], "moment_within_spheres_of_topmost_atoms_μB": [{"Mn": 3.35}, {"Mn": 3.39}], "their_moment_within_spheres_in_the_crystal_μB": [{"Mn": 3.37}, {"Mn": 3.37}]}, "ground_state": {"method": "r²SCAN+U", "program": "dft", "energy_above_hull_meV_per_atom": 3, "magnetic_order": "antiferromagnetic"}, "notes_on_the_results": {"notes": ["A calculation of the band edges in HSE06 failed."]}, "run_times": {"this_property": ["The learned potential PET-OMat, first guess at the structure, which DFT may not use (40 atoms): 7 s on 4 vCPUs (AMD EPYC).", "The learned potential PET-OMat, screening and relaxations of candidate slabs, 5 runs: from 11 s (at most 96 atoms) to 7.2 min (at most 200 atoms, 5 faces) on 16 vCPUs (AMD EPYC), summing to 16 min.", "r²SCAN+U single point, 14 runs (spin-polarised): from 79 s (80 atoms, 9 k-points, cell with vacuum) to 17 min (120 atoms, 64 k-points, cell with vacuum) on 16 vCPUs (AMD EPYC), summing to 71 min.", "r²SCAN+U single point, 3 runs (40 atoms, spin-polarised): from 30 s to 40 s (both of those: 36 k-points) on 4 vCPUs (AMD EPYC), summing to 1.8 min.", "r²SCAN+U single point (120 atoms, 64 k-points, spin-polarised, cell with vacuum): 14 min on 32 vCPUs (AMD EPYC).", "r²SCAN+U relaxation in a fixed cell, 10 runs (spin-polarised): from 53 s (40 atoms, 36 k-points, 5 steps) to 18 min (120 atoms, 36 k-points, cell with vacuum, 7 steps) on 16 vCPUs (AMD EPYC), summing to 59 min.", "r²SCAN+U relaxation in a fixed cell (40 atoms, 640 k-points, spin-polarised, 5 steps): 8.9 min on 32 vCPUs (AMD EPYC).", "r²SCAN+U single point with band energies, 3 runs (spin-polarised, cell with vacuum): from 9.0 min (160 atoms, 6 k-points, bands at 17 k-points) to 20 min (120 atoms, 64 k-points, bands at 20 k-points) on 16 vCPUs (AMD EPYC), summing to 46 min.", "r²SCAN+U single point with band energies (40 atoms, 3×3×3 k-mesh, bands at 1 k-point, spin-polarised): 22 s on 4 vCPUs (AMD EPYC).", "HSE06 single point with band energies (40 atoms, 3×3×3 k-mesh, bands at 3 k-points, spin-polarised): 53 s on 16 vCPUs (AMD EPYC).", "HSE06 single point, unfinished (120 atoms, 4 k-points, spin-polarised, cell with vacuum): 20 h on 32 vCPUs (AMD EPYC).", "HSE06 single point, unfinished (80 atoms, 9 k-points, spin-polarised, cell with vacuum): 20 h on 16 vCPUs (AMD EPYC).", "HSE06 single point (160 atoms, 2 k-points, spin-polarised, cell with vacuum): 4.7 h on 32 vCPUs (Intel Xeon).", "Together these used 1175 vCPU-hours.", "These runs were for 4 cuts of its faces together."]}}